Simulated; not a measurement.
{"material": "amorphous Al₀.₈Y₀.₂O₁.₅ on Ge", "family": "amorphous insulators on silicon, germanium and other cubic channels", "design": {"channel": "Ge", "host": "Al", "guest": "Y", "share": 0.2, "nitrogen": 0}, "what": "one periodic stack of amorphous Al₀.₈Y₀.₂O₁.₅ and Ge(001), with two interfaces", "formula": "Al48Y12Ge88O106", "method": "A stack is periodic, with two abrupt interfaces on Ge(001), and has no native oxide, interlayer, hydrogen or fixed charge. The insulator has just enough extra anions to take the electrons of the faces' cut bonds. The insulator was melted and quenched between the faces by the learned potential PET-MAD, with every mass set to 25 u, under restraints that keep the channel whole, its back bonds free of anions, the anions apart and the film unpolarised. Then r²SCAN relaxed it for up to about eight steps at one k-point, with the channel's inner planes held, and lined up the two sides by the potentials at their atoms. The insulator's edges are medians over 6 cells of the glass alone, which PET-MAD quenched and r²SCAN relaxed. They are from PBE0 with 1/ε∞ of exact exchange, in one snapshot of PET-MAD's zero-point and 300 K vibrations. The channel's edges are HSE06's at r²SCAN's lattice, with the valence edge raised as spin–orbit coupling raises r²SCAN's. The code is our DFT code, but for the channel's lattice and spin–orbit shift and the glass's ε∞, which are VASP's.", "check_against_measurements": {"summary": "This method failed its check, against internal photoemission from one group on 12 channels and photoemission from seven groups on silicon. Between channels, a change in the insulator's conduction edge over the channel's valence edge was 0.68 eV off (root mean square), where 0.5 was allowed and predicting no change gives 0.70. A change of insulator was 0.69 eV off for electrons, against 0.64, and 0.87 for holes, against 0.92. Without silica, both were about twice as far off as predicting no change. Against internal photoemission, the conduction edges of insulators other than silica lay 0.5 eV too low on silicon, on average, and 0.5 eV too high on germanium. Barriers for holes were 0.7 eV too high on average, and Al₂O₃'s and HfO₂'s on silicon 0.9 to 2.3 eV too high. Nine of the alloy channels weren't compared, SiGe among them. The channel's gap, which the barrier for electrons subtracts, is unchecked, as are the density, the permittivity and the bonds.", "properties": {}}, "caveats": ["The potential feels no long-range field, and it sets where the ions near the interface end up, and so the interface's dipole. Melting eight pairs again in r²SCAN moved their mean barriers by up to 0.7 eV, and the standard errors leave that out.", "A stack has a gap if r²SCAN gives it over 0.3 eV at its one k-point. The others are averaged in, and the mean is unsound if they are the majority.", "By our own rule, a cell is partly crystallised if its cations' strongest Bragg peak is over half a perfect crystal's. Glassy ones have 0.15 to 0.4 of it, and some lie between.", "The hybrid's gaps of these glasses can miss those of real films by about 2 eV either way. Silica's is 9.9 eV against a measured 8.9 (Afanas'ev and Stesmans, 2000)."], "against_photoemission": "This very pair wasn't compared. In the check's Al₂O₃ on Ge, the insulator's conduction edge over the channel's valence edge is 0.58 eV above one group's measured value, and the barrier for holes is 0.48 eV above what follows from that group's gap of the insulator. This design may miss by another amount.", "this_stack": {"electron_barrier_ev": 2.774, "hole_barrier_ev": 3.501, "r2scan_gap_at_one_k_point_ev": 0.901}, "mean_of_all_stacks": {"electron_barrier_ev": 3.203, "hole_barrier_ev": 3.071, "percent_with_a_gap": 60.0}, "partly_crystallised": false, "strongest_bragg_peak_of_the_cations": 0.176, "mean_atom_of_the_channel_faces": {"bonds_to_insulator_anions": 2.0, "bonds_to_insulator_cations": 0.0, "bonds_along_the_face": 0.0, "share_with_under_four_bonds": 0.0}, "largest_force_left_ev_angstrom": 0.077, "quench_ps": 14.1, "structure_from_learned_potential": {"lattice_angstrom": [[11.361, 0.0, 0.0], [0.0, 11.361, 0.0], [0.0, 0.0, 32.575]], "sites_fractional": [["Ge", 0.9886, 0.0084, 0.4298], ["Ge", 0.2831, 0.2859, 0.4375], ["Ge", 0.0291, 0.5236, 0.4329], ["Ge", 0.2342, 0.7303, 0.4409], ["Ge", 0.539, 0.9997, 0.4334], ["Ge", 0.7306, 0.2292, 0.4417], ["Ge", 0.4792, 0.508, 0.4336], ["Ge", 0.8087, 0.7774, 0.4438], ["Ge", 0.1332, 0.3747, 0.3926], ["Ge", 0.3884, 0.1283, 0.398], ["Ge", 0.1315, 0.8802, 0.3959], ["Ge", 0.3688, 0.635, 0.3891], ["Ge", 0.6241, 0.38, 0.3979], ["Ge", 0.8627, 0.1315, 0.3897], ["Ge", 0.6553, 0.8684, 0.3923], ["Ge", 0.8911, 0.6361, 0.3924], ["Ge", 0.0009, 0.2533, 0.3501], ["Ge", 0.2576, 0.0054, 0.3523], ["Ge", 0.0094, 0.759, 0.3485], ["Ge", 0.2496, 0.5015, 0.3476], ["Ge", 0.5048, 0.2543, 0.3509], ["Ge", 0.7528, 0.0015, 0.346], ["Ge", 0.5074, 0.756, 0.3501], ["Ge", 0.754, 0.5043, 0.3526], ["Ge", 0.125, 0.125, 0.3052], ["Ge", 0.375, 0.375, 0.3052], ["Ge", 0.125, 0.625, 0.3052], ["Ge", 0.375, 0.875, 0.3052], ["Ge", 0.625, 0.125, 0.3052], ["Ge", 0.875, 0.375, 0.3052], ["Ge", 0.625, 0.625, 0.3052], ["Ge", 0.875, 0.875, 0.3052], ["Ge", 0.0, 0.0, 0.2616], ["Ge", 0.25, 0.25, 0.2616], ["Ge", 0.0, 0.5, 0.2616], ["Ge", 0.25, 0.75, 0.2616], ["Ge", 0.5, 0.0, 0.2616], ["Ge", 0.75, 0.25, 0.2616], ["Ge", 0.5, 0.5, 0.2616], ["Ge", 0.75, 0.75, 0.2616], ["Ge", 0.125, 0.375, 0.218], ["Ge", 0.375, 0.125, 0.218], ["Ge", 0.125, 0.875, 0.218], ["Ge", 0.375, 0.625, 0.218], ["Ge", 0.625, 0.375, 0.218], ["Ge", 0.875, 0.125, 0.218], ["Ge", 0.625, 0.875, 0.218], ["Ge", 0.875, 0.625, 0.218], ["Ge", 0.0, 0.25, 0.1744], ["Ge", 0.25, 0.0, 0.1744], ["Ge", 0.0, 0.75, 0.1744], ["Ge", 0.25, 0.5, 0.1744], ["Ge", 0.5, 0.25, 0.1744], ["Ge", 0.75, 0.0, 0.1744], ["Ge", 0.5, 0.75, 0.1744], ["Ge", 0.75, 0.5, 0.1744], ["Ge", 0.125, 0.125, 0.1308], ["Ge", 0.375, 0.375, 0.1308], ["Ge", 0.125, 0.625, 0.1308], ["Ge", 0.375, 0.875, 0.1308], ["Ge", 0.625, 0.125, 0.1308], ["Ge", 0.875, 0.375, 0.1308], ["Ge", 0.625, 0.625, 0.1308], ["Ge", 0.875, 0.875, 0.1308], ["Ge", 0.0092, 0.9954, 0.0851], ["Ge", 0.2509, 0.2515, 0.0844], ["Ge", 0.9974, 0.5079, 0.0864], ["Ge", 0.2582, 0.7415, 0.0877], ["Ge", 0.4938, 0.0115, 0.089], ["Ge", 0.7587, 0.2441, 0.0856], ["Ge", 0.5073, 0.4941, 0.0856], ["Ge", 0.7586, 0.7455, 0.0858], ["Ge", 0.1279, 0.3893, 0.0446], ["Ge", 0.3814, 0.1313, 0.0389], ["Ge", 0.1474, 0.8721, 0.0436], ["Ge", 0.3887, 0.6244, 0.0429], ["Ge", 0.6404, 0.3756, 0.0417], ["Ge", 0.8961, 0.1277, 0.0406], ["Ge", 0.6316, 0.8887, 0.0535], ["Ge", 0.8862, 0.6295, 0.0358], ["Ge", 0.0023, 0.2796, 0.9978], ["Ge", 0.2953, 0.9685, 0.9984], ["Ge", 0.0513, 0.7386, 0.994], ["Ge", 0.2478, 0.5178, 0.999], ["Ge", 0.5333, 0.2363, 0.996], ["Ge", 0.7471, 0.0076, 0.0057], ["Ge", 0.5083, 0.7769, 0.0098], ["Ge", 0.7808, 0.4749, 0.9947], ["O", 0.4834, 0.0424, 0.5257], ["O", 0.4506, 0.1587, 0.5972], ["O", 0.9448, 0.4731, 0.4726], ["O", 0.8344, 0.681, 0.7097], ["O", 0.103, 0.4626, 0.9044], ["Al", 0.5308, 0.5883, 0.8636], ["O", 0.2134, 0.8395, 0.718], ["O", 0.1311, 0.2327, 0.7136], ["O", 0.6698, 0.8256, 0.7584], ["O", 0.884, 0.3657, 0.9777], ["Y", 0.8161, 0.8835, 0.7136], ["O", 0.5657, 0.4363, 0.8667], ["O", 0.0659, 0.0262, 0.5239], ["Y", 0.0592, 0.3047, 0.5927], ["Al", 0.7932, 0.6535, 0.8605], ["O", 0.3643, 0.5537, 0.6967], ["O", 0.3392, 0.4644, 0.777], ["O", 0.3716, 0.4076, 0.4529], ["O", 0.8167, 0.2327, 0.6588], ["Al", 0.8412, 0.1765, 0.854], ["O", 0.9828, 0.9201, 0.6721], ["Al", 0.7633, 0.4132, 0.5843], ["O", 0.0243, 0.7195, 0.7632], ["O", 0.7078, 0.8475, 0.6552], ["Al", 0.0931, 0.2417, 0.766], ["Al", 0.3555, 0.9144, 0.69], ["O", 0.2603, 0.2711, 0.8886], ["O", 0.0117, 0.2859, 0.5252], ["O", 0.0676, 0.9116, 0.5931], ["Al", 0.6549, 0.6583, 0.9379], ["Al", 0.3632, 0.3051, 0.7802], ["Al", 0.544, 0.3332, 0.7138], ["O", 0.7036, 0.9258, 0.5324], ["Al", 0.5992, 0.9645, 0.6518], ["Y", 0.2313, 0.4055, 0.6919], ["O", 0.2881, 0.4463, 0.9522], ["Y", 0.8852, 0.8851, 0.904], ["O", 0.2213, 0.9927, 0.6679], ["O", 0.4392, 0.3021, 0.5301], ["O", 0.2263, 0.9979, 0.9522], ["O", 0.099, 0.2514, 0.9574], ["Al", 0.1724, 0.1422, 0.6711], ["O", 0.5767, 0.469, 0.7352], ["Al", 0.8566, 0.3792, 0.6662], ["Y", 0.6656, 0.1074, 0.9176], ["Al", 0.732, 0.1414, 0.6941], ["Al", 0.9494, 0.6024, 0.7363], ["O", 0.8121, 0.0438, 0.8793], ["Al", 0.439, 0.0138, 0.5748], ["O", 0.8516, 0.2886, 0.5832], ["O", 0.9084, 0.7543, 0.8467], ["O", 0.2993, 0.9321, 0.5663], ["Al", 0.1275, 0.8611, 0.6738], ["O", 0.4495, 0.035, 0.6682], ["Al", 0.6393, 0.2075, 0.7886], ["O", 0.1292, 0.6254, 0.4569], ["O", 0.053, 0.1317, 0.4526], ["O", 0.9758, 0.2503, 0.86], ["O", 0.0644, 0.98, 0.8844], ["O", 0.3095, 0.7572, 0.4907], ["O", 0.8531, 0.0832, 0.7228], ["O", 0.521, 0.6109, 0.4711], ["O", 0.2241, 0.4083, 0.5616], ["Al", 0.9829, 0.8153, 0.8055], ["O", 0.0664, 0.1352, 0.6306], ["O", 0.2871, 0.6986, 0.7794], ["O", 0.9002, 0.9165, 0.7787], ["Y", 0.2335, 0.6068, 0.9001], ["O", 0.5256, 0.6534, 0.9109], ["Y", 0.007, 0.442, 0.8468], ["Al", 0.4304, 0.186, 0.6499], ["Y", 0.6884, 0.6351, 0.7631], ["O", 0.4783, 0.7678, 0.5415], ["O", 0.8381, 0.4227, 0.7163], ["Al", 0.3175, 0.7827, 0.5474], ["Al", 0.1649, 0.0162, 0.5659], ["O", 0.1397, 0.8578, 0.8087], ["O", 0.4003, 0.7919, 0.661], ["O", 0.8676, 0.5527, 0.7805], ["O", 0.5197, 0.252, 0.9426], ["Al", 0.0602, 0.7393, 0.5942], ["O", 0.7851, 0.2848, 0.487], ["Al", 0.6319, 0.0591, 0.5203], ["Al", 0.0558, 0.5683, 0.6523], ["O", 0.2238, 0.2578, 0.7958], ["O", 0.7873, 0.1444, 0.803], ["O", 0.1511, 0.5706, 0.8361], ["Al", 0.4581, 0.0185, 0.8325], ["Al", 0.1661, 0.7758, 0.7622], ["Al", 0.2923, 0.289, 0.5365], ["O", 0.518, 0.3265, 0.6594], ["Y", 0.1387, 0.1408, 0.8522], ["O", 0.8646, 0.0375, 0.5945], ["O", 0.7194, 0.7102, 0.5738], ["O", 0.1889, 0.5023, 0.6349], ["O", 0.767, 0.7251, 0.9078], ["Al", 0.7725, 0.163, 0.6057], ["O", 0.6485, 0.0032, 0.7072], ["Al", 0.4279, 0.6438, 0.6571], ["Al", 0.283, 0.5711, 0.8108], ["O", 0.4889, 0.2616, 0.8085], ["Al", 0.4711, 0.747, 0.4871], ["O", 0.6692, 0.1654, 0.5579], ["O", 0.5782, 0.5961, 0.655], ["Al", 0.4406, 0.5363, 0.7425], ["Al", 0.617, 0.8259, 0.5638], ["Al", 0.2671, 0.5329, 0.5902], ["Al", 0.1496, 0.9044, 0.9202], ["Al", 0.8937, 0.3753, 0.5087], ["Y", 0.7617, 0.6684, 0.6429], ["Al", 0.83, 0.6537, 0.5388], ["O", 0.6328, 0.7288, 0.9842], ["O", 0.7753, 0.9627, 0.9552], ["O", 0.7253, 0.3569, 0.8006], ["O", 0.411, 0.5418, 0.6117], ["O", 0.4986, 0.6587, 0.7667], ["O", 0.6076, 0.3856, 0.5844], ["Al", 0.8971, 0.0692, 0.7739], ["Y", 0.9035, 0.9234, 0.5369], ["Al", 0.2624, 0.8826, 0.8425], ["O", 0.8288, 0.5007, 0.8641], ["Al", 0.4195, 0.783, 0.7766], ["O", 0.9951, 0.4113, 0.6451], ["Al", 0.5481, 0.4605, 0.6284], ["O", 0.7821, 0.7134, 0.4913], ["Y", 0.4528, 0.2777, 0.88], ["O", 0.0364, 0.8193, 0.9465], ["O", 0.6572, 0.6385, 0.8331], ["O", 0.6438, 0.121, 0.9883], ["Al", 0.8482, 0.3993, 0.7684], ["O", 0.9933, 0.3539, 0.7805], ["O", 0.9517, 0.6379, 0.6183], ["O", 0.2339, 0.8061, 0.889], ["O", 0.411, 0.8713, 0.9816], ["O", 0.2031, 0.169, 0.5588], ["O", 0.6449, 0.2278, 0.7318], ["O", 0.5032, 0.8758, 0.4623], ["O", 0.7593, 0.4681, 0.6345], ["O", 0.3778, 0.5852, 0.8522], ["O", 0.2286, 0.2479, 0.4871], ["O", 0.5201, 0.0883, 0.8753], ["O", 0.3015, 0.0346, 0.8417], ["Al", 0.7113, 0.3998, 0.8546], ["O", 0.6656, 0.1033, 0.6414], ["O", 0.1649, 0.6381, 0.9737], ["O", 0.2196, 0.6809, 0.571], ["Al", 0.5805, 0.9495, 0.7509], ["O", 0.2836, 0.2392, 0.6538], ["O", 0.7262, 0.2595, 0.8779], ["Al", 0.98, 0.0063, 0.6276], ["O", 0.545, 0.9213, 0.5997], ["O", 0.7122, 0.5181, 0.9504], ["Al", 0.0941, 0.1705, 0.503], ["O", 0.6443, 0.0981, 0.4648], ["O", 0.8992, 0.9073, 0.4628], ["O", 0.3963, 0.2995, 0.7274], ["O", 0.1266, 0.7321, 0.6452], ["O", 0.8291, 0.4934, 0.5431], ["Al", 0.5398, 0.2533, 0.5643], ["O", 0.5604, 0.052, 0.7912], ["O", 0.4152, 0.8607, 0.8233], ["O", 0.0369, 0.1153, 0.7894], ["O", 0.9596, 0.743, 0.5491], ["O", 0.0687, 0.5497, 0.7065], ["Al", 0.182, 0.3473, 0.9269], ["O", 0.4348, 0.8963, 0.7395]]}, "structure_after_r2scan": {"lattice_angstrom": [[11.361, 0.0, 0.0], [0.0, 11.361, 0.0], [0.0, 0.0, 32.575]], "sites_fractional": [["Ge", 0.9771, 0.998, 0.4292], ["Ge", 0.2702, 0.2799, 0.4369], ["Ge", 0.0159, 0.5171, 0.4325], ["Ge", 0.2217, 0.7204, 0.439], ["Ge", 0.5237, 0.9926, 0.4324], ["Ge", 0.7185, 0.2184, 0.4404], ["Ge", 0.4691, 0.4987, 0.4337], ["Ge", 0.7929, 0.7712, 0.4419], ["Ge", 0.1232, 0.3708, 0.3925], ["Ge", 0.378, 0.1247, 0.3979], ["Ge", 0.1249, 0.875, 0.3962], ["Ge", 0.3636, 0.628, 0.389], ["Ge", 0.6172, 0.374, 0.3983], ["Ge", 0.8554, 0.1236, 0.3891], ["Ge", 0.644, 0.8668, 0.3919], ["Ge", 0.8823, 0.6319, 0.3919], ["Ge", 0.9953, 0.2479, 0.3494], ["Ge", 0.2517, 0.0007, 0.3516], ["Ge", 0.0043, 0.7545, 0.3483], ["Ge", 0.2438, 0.4963, 0.3473], ["Ge", 0.4995, 0.2496, 0.3507], ["Ge", 0.7464, 0.9957, 0.345], ["Ge", 0.5015, 0.7512, 0.3494], ["Ge", 0.7483, 0.4994, 0.3518], ["Ge", 0.125, 0.125, 0.3052], ["Ge", 0.375, 0.375, 0.3052], ["Ge", 0.125, 0.625, 0.3052], ["Ge", 0.375, 0.875, 0.3052], ["Ge", 0.625, 0.125, 0.3052], ["Ge", 0.875, 0.375, 0.3052], ["Ge", 0.625, 0.625, 0.3052], ["Ge", 0.875, 0.875, 0.3052], ["Ge", 0.0, 0.0, 0.2616], ["Ge", 0.25, 0.25, 0.2616], ["Ge", 0.0, 0.5, 0.2616], ["Ge", 0.25, 0.75, 0.2616], ["Ge", 0.5, 0.0, 0.2616], ["Ge", 0.75, 0.25, 0.2616], ["Ge", 0.5, 0.5, 0.2616], ["Ge", 0.75, 0.75, 0.2616], ["Ge", 0.125, 0.375, 0.218], ["Ge", 0.375, 0.125, 0.218], ["Ge", 0.125, 0.875, 0.218], ["Ge", 0.375, 0.625, 0.218], ["Ge", 0.625, 0.375, 0.218], ["Ge", 0.875, 0.125, 0.218], ["Ge", 0.625, 0.875, 0.218], ["Ge", 0.875, 0.625, 0.218], ["Ge", 0.0, 0.25, 0.1744], ["Ge", 0.25, 0.0, 0.1744], ["Ge", 0.0, 0.75, 0.1744], ["Ge", 0.25, 0.5, 0.1744], ["Ge", 0.5, 0.25, 0.1744], ["Ge", 0.75, 0.0, 0.1744], ["Ge", 0.5, 0.75, 0.1744], ["Ge", 0.75, 0.5, 0.1744], ["Ge", 0.125, 0.125, 0.1308], ["Ge", 0.375, 0.375, 0.1308], ["Ge", 0.125, 0.625, 0.1308], ["Ge", 0.375, 0.875, 0.1308], ["Ge", 0.625, 0.125, 0.1308], ["Ge", 0.875, 0.375, 0.1308], ["Ge", 0.625, 0.625, 0.1308], ["Ge", 0.875, 0.875, 0.1308], ["Ge", 0.0053, 0.9962, 0.0859], ["Ge", 0.249, 0.2509, 0.0853], ["Ge", 0.9948, 0.5085, 0.087], ["Ge", 0.2551, 0.7413, 0.0877], ["Ge", 0.4919, 0.0116, 0.0891], ["Ge", 0.754, 0.2439, 0.086], ["Ge", 0.5028, 0.4951, 0.0857], ["Ge", 0.7549, 0.747, 0.0866], ["Ge", 0.1189, 0.3821, 0.0458], ["Ge", 0.3706, 0.1259, 0.0385], ["Ge", 0.1364, 0.8677, 0.0443], ["Ge", 0.3778, 0.6185, 0.0416], ["Ge", 0.6284, 0.3688, 0.0419], ["Ge", 0.8841, 0.1207, 0.041], ["Ge", 0.623, 0.8831, 0.0532], ["Ge", 0.8753, 0.6257, 0.0366], ["Ge", 0.9882, 0.274, 0.0007], ["Ge", 0.2794, 0.9626, 0.9984], ["Ge", 0.0364, 0.7334, 0.9962], ["Ge", 0.2308, 0.5104, 0.9989], ["Ge", 0.5211, 0.2277, 0.9958], ["Ge", 0.7344, 0.0024, 0.0054], ["Ge", 0.4956, 0.7733, 0.0101], ["Ge", 0.7681, 0.4702, 0.9972], ["O", 0.4603, 0.0346, 0.5234], ["O", 0.422, 0.1475, 0.5955], ["O", 0.9291, 0.4693, 0.4723], ["O", 0.7988, 0.664, 0.708], ["O", 0.0704, 0.4469, 0.9057], ["Al", 0.499, 0.5703, 0.8641], ["O", 0.1796, 0.8177, 0.7174], ["O", 0.0973, 0.2144, 0.7129], ["O", 0.6362, 0.8098, 0.7567], ["O", 0.8735, 0.3638, 0.9808], ["Y", 0.7827, 0.8663, 0.7121], ["O", 0.5328, 0.4178, 0.8659], ["O", 0.0393, 0.0177, 0.5239], ["Y", 0.0376, 0.2922, 0.5918], ["Al", 0.7603, 0.6363, 0.8589], ["O", 0.3327, 0.5343, 0.6952], ["O", 0.3099, 0.4468, 0.7776], ["O", 0.3586, 0.4007, 0.4524], ["O", 0.7874, 0.2208, 0.6601], ["Al", 0.8071, 0.1567, 0.8527], ["O", 0.9522, 0.904, 0.6704], ["Al", 0.7409, 0.4003, 0.584], ["O", 0.9866, 0.6973, 0.7617], ["O", 0.6766, 0.8329, 0.653], ["Al", 0.0592, 0.2236, 0.7655], ["Al", 0.3263, 0.8987, 0.688], ["O", 0.2299, 0.2577, 0.8883], ["O", 0.991, 0.2785, 0.5246], ["O", 0.041, 0.8967, 0.5914], ["Al", 0.6314, 0.6426, 0.938], ["Al", 0.3302, 0.2873, 0.7795], ["Al", 0.5103, 0.3158, 0.7127], ["O", 0.6794, 0.9162, 0.5312], ["Al", 0.5697, 0.9515, 0.6501], ["Y", 0.1919, 0.3916, 0.6897], ["O", 0.2615, 0.4391, 0.9512], ["Y", 0.8587, 0.8681, 0.9035], ["O", 0.191, 0.9764, 0.6686], ["O", 0.4171, 0.2945, 0.5297], ["O", 0.2073, 0.9819, 0.9519], ["O", 0.081, 0.239, 0.9599], ["Al", 0.1415, 0.1258, 0.6703], ["O", 0.5441, 0.4511, 0.7344], ["Al", 0.8363, 0.3649, 0.6659], ["Y", 0.6343, 0.0851, 0.9166], ["Al", 0.7005, 0.1259, 0.6932], ["Al", 0.9108, 0.5773, 0.7337], ["O", 0.7803, 0.0236, 0.8781], ["Al", 0.4127, 0.0038, 0.5721], ["O", 0.8289, 0.2753, 0.5843], ["O", 0.8766, 0.7356, 0.8455], ["O", 0.2729, 0.9228, 0.5645], ["Al", 0.0965, 0.8451, 0.6735], ["O", 0.4182, 0.0206, 0.6658], ["Al", 0.6052, 0.1883, 0.7875], ["O", 0.1169, 0.6177, 0.4561], ["O", 0.0348, 0.1225, 0.4532], ["O", 0.9407, 0.2319, 0.8603], ["O", 0.0364, 0.9668, 0.8854], ["O", 0.2911, 0.751, 0.4891], ["O", 0.82, 0.0654, 0.722], ["O", 0.504, 0.6015, 0.4723], ["O", 0.1997, 0.3971, 0.5606], ["Al", 0.9475, 0.7941, 0.8033], ["O", 0.0432, 0.1165, 0.6273], ["O", 0.2518, 0.678, 0.7787], ["O", 0.8666, 0.8977, 0.7772], ["Y", 0.2, 0.5918, 0.8995], ["O", 0.5004, 0.6286, 0.9124], ["Y", 0.9741, 0.4235, 0.848], ["Al", 0.3969, 0.1715, 0.6481], ["Y", 0.6531, 0.6202, 0.762], ["O", 0.4551, 0.7593, 0.5406], ["O", 0.8236, 0.4176, 0.716], ["Al", 0.2941, 0.7731, 0.5456], ["Al", 0.1376, 0.0065, 0.5658], ["O", 0.1039, 0.836, 0.8071], ["O", 0.3723, 0.7749, 0.66], ["O", 0.8297, 0.5373, 0.7804], ["O", 0.4952, 0.234, 0.9425], ["Al", 0.0339, 0.7265, 0.5924], ["O", 0.7695, 0.2745, 0.4861], ["Al", 0.6094, 0.0502, 0.5192], ["Al", 0.0309, 0.5602, 0.651], ["O", 0.1902, 0.2405, 0.7951], ["O", 0.7527, 0.1243, 0.802], ["O", 0.1197, 0.5492, 0.8363], ["Al", 0.4233, 0.0005, 0.8311], ["Al", 0.1291, 0.751, 0.7605], ["Al", 0.2701, 0.2805, 0.5352], ["O", 0.4853, 0.3101, 0.6581], ["Y", 0.1066, 0.1268, 0.852], ["O", 0.837, 0.0235, 0.5933], ["O", 0.6947, 0.6989, 0.5718], ["O", 0.1628, 0.494, 0.6329], ["O", 0.7384, 0.7091, 0.9062], ["Al", 0.7469, 0.15, 0.6055], ["O", 0.6152, 0.9873, 0.7056], ["Al", 0.3992, 0.6267, 0.6566], ["Al", 0.2517, 0.5531, 0.811], ["O", 0.4558, 0.2423, 0.808], ["Al", 0.4527, 0.7391, 0.4861], ["O", 0.6444, 0.1548, 0.5577], ["O", 0.55, 0.5772, 0.6543], ["Al", 0.4072, 0.5175, 0.7415], ["Al", 0.5937, 0.8164, 0.5628], ["Al", 0.241, 0.5229, 0.5882], ["Al", 0.1244, 0.8918, 0.9205], ["Al", 0.8755, 0.3687, 0.5071], ["Y", 0.7323, 0.6533, 0.6414], ["Al", 0.8055, 0.6419, 0.537], ["O", 0.6144, 0.7262, 0.9817], ["O", 0.7585, 0.9528, 0.9553], ["O", 0.6924, 0.3379, 0.7994], ["O", 0.3835, 0.5277, 0.6102], ["O", 0.4632, 0.644, 0.7636], ["O", 0.5846, 0.3727, 0.585], ["Al", 0.8633, 0.0501, 0.7729], ["Y", 0.8793, 0.9103, 0.535], ["Al", 0.2256, 0.8655, 0.8408], ["O", 0.7937, 0.482, 0.8636], ["Al", 0.3816, 0.7664, 0.7742], ["O", 0.9786, 0.3912, 0.6464], ["Al", 0.5151, 0.4444, 0.6275], ["O", 0.7639, 0.7063, 0.4893], ["Y", 0.4231, 0.258, 0.8798], ["O", 0.0125, 0.8081, 0.9482], ["O", 0.6223, 0.6221, 0.8326], ["O", 0.6331, 0.1158, 0.9876], ["Al", 0.8158, 0.3843, 0.7683], ["O", 0.9598, 0.3363, 0.781], ["O", 0.9253, 0.6232, 0.6165], ["O", 0.2016, 0.7908, 0.8881], ["O", 0.3998, 0.8709, 0.9828], ["O", 0.1796, 0.1586, 0.5563], ["O", 0.6121, 0.2111, 0.7309], ["O", 0.4873, 0.8665, 0.4605], ["O", 0.7434, 0.4555, 0.634], ["O", 0.3461, 0.5717, 0.8525], ["O", 0.2088, 0.2423, 0.4858], ["O", 0.4862, 0.0676, 0.8746], ["O", 0.2666, 0.0172, 0.841], ["Al", 0.6773, 0.3806, 0.853], ["O", 0.6394, 0.0891, 0.6405], ["O", 0.1449, 0.6303, 0.9753], ["O", 0.196, 0.6706, 0.569], ["Al", 0.5466, 0.9331, 0.7492], ["O", 0.2501, 0.2248, 0.6523], ["O", 0.6905, 0.2391, 0.8761], ["Al", 0.9521, 0.9899, 0.6259], ["O", 0.5181, 0.9123, 0.5975], ["O", 0.694, 0.5075, 0.9533], ["Al", 0.0753, 0.162, 0.5033], ["O", 0.6275, 0.0909, 0.4642], ["O", 0.8846, 0.8978, 0.4614], ["O", 0.3634, 0.2827, 0.7268], ["O", 0.0984, 0.719, 0.6435], ["O", 0.8052, 0.4809, 0.5421], ["Al", 0.5155, 0.2421, 0.5638], ["O", 0.526, 0.034, 0.79], ["O", 0.3784, 0.8439, 0.8212], ["O", 0.0021, 0.0979, 0.7893], ["O", 0.9354, 0.7297, 0.5475], ["O", 0.04, 0.539, 0.7051], ["Al", 0.1558, 0.3354, 0.9274], ["O", 0.4007, 0.8813, 0.7378]]}, "definitions": "The barrier for holes is the channel's valence edge less the insulator's, and that for electrons is the insulator's conduction edge less the channel's. By our own rule, the glass's valence edge passes over one filled level for every 20 anions, which in oxides usually puts it 0.2 to 0.7 eV under the highest, and with nitrogen can put it further. Its conduction edge passes over up to as many empty levels that are spread over fewer than ten atoms.", "run_times": ["r²SCAN and HSE06 on the channel's crystal in our DFT code (8 atoms): 44 s on 16 vCPUs (Intel Xeon).", "melt, quench and vibrations of the glass with PET-MAD, 6 runs (115 atoms): 1,023 to 2,769 s each on 4 vCPUs (AMD EPYC, Intel Xeon).", "r²SCAN relaxation of the glass in our DFT code, 6 runs (115 atoms): 111 to 410 s each on 16 vCPUs (AMD EPYC, Intel Xeon).", "levels of the glass in our DFT code, once with HSE06 and twice with dielectric-dependent PBE0, 6 runs (115 atoms): 162 to 197 s each on 16 vCPUs (AMD EPYC).", "melt and quench of the insulator on the channel with PET-MAD, 10 runs (254 atoms): 640 to 1,597 s each on 16 vCPUs (AMD EPYC, Intel Xeon).", "r²SCAN relaxation of the stack in our DFT code, 10 runs (254 atoms): 214 to 675 s each on 16 vCPUs (AMD EPYC)."]}